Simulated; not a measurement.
{"formula": "TiCrRhGa", "space_group": "F-43m", "property": "magnetic ground state among collinear orders", "method": {"name": "r²SCAN", "program": "dft", "known_error": "On metals of V to Ni other than oxides and halides in our tests, it told rightly whether a magnet has a net moment or is an antiferromagnet in 82 of 96, made strong magnets' net moments 14% too large on average, and gave moments to 13 of 22 that have no magnetic order. Its competing phases and elements may have used any of our builds. Put on one zero, their energies agreed within 0.13 meV per atom in nine of ten, but about one magnetic run in fifty ended in another state."}, "notes": ["The moments are spins alone, and a site's is that within a sphere whose radius is about 0.4 of its atom's shortest bond.", "The polarisation is averaged over about 0.1 eV.", "Moments that are too large can reverse the polarisation's sign, as they do in iron.", "r²SCAN puts the magnetic metals Cr, Fe and Co too low in energy beside many of their compounds, so one that has been made can seem unstable, most of all where that element is among its competing phases.", "In our tests r²SCAN made most magnetic metals' net moments too large, a few by over half. A weak moment can be several times too large, and even a large one may not be real."], "caution": "Some of these results are doubtful; see the notes after them.", "values": {"magnetic_order": "ferromagnetic", "kind_of_order_is_decided_in_this_method": true, "net_moment_μB_per_formula_unit": 3.81, "magnetisation_T": 0.77, "site_moments_μB": {"Ti": -0.09, "Cr": 3.36, "Rh": 0.35, "Ga": -0.05}, "spin_polarisation_at_fermi_level_percent": 28, "list_of_orders": [{"order": "parallel spins", "energy_meV_per_magnetic_atom": 0}, {"order": "spins opposed in 1/4 of the Cr–Cr pairs at 4.34 Å and half at 6.14 Å", "energy_meV_per_magnetic_atom": 28}, {"order": "spins opposed in half of the Cr–Cr pairs at 4.34 Å and all at 6.14 Å", "energy_meV_per_magnetic_atom": 101}, {"order": "spins opposed in 2/3 of the Cr–Cr pairs at 4.34 Å and 1/3 at 6.14 Å", "energy_meV_per_magnetic_atom": 183}]}, "structure": {"cell": {"a": 6.141}, "sites": [["Ti", "4a", 0, 0, 0], ["Cr", "4c", 0.25, 0.25, 0.25], ["Rh", "4d", 0.75, 0.75, 0.75], ["Ga", "4b", 0.5, 0.5, 0.5]], "relaxed_in": "r²SCAN", "starting_structure": "a calculated one from the Open Quantum Materials Database"}, "ground_state": {"method": "r²SCAN", "program": "dft", "energy_above_hull_meV_per_atom": 85}, "notes_on_the_results": {"notes": ["By their coarse meshes of k-points, the list's energies can be several meV off.", "In a separate calculation of its elastic constants at 0 K, a strain lowered the structure's energy, so it came out mechanically unstable. These values are for it undistorted.", "This is the lowest state found from six collinear starts. The list's distances and energies, per Cr, are from rougher runs with fewer k-points, on the structure relaxed from parallel spins. With the two compared states relaxed and with the full k-points, the best other state lies 10.7 meV per Cr higher. The best other state turns over less often than the simplest orders do, as with two layers up and two down, or unevenly, as with one spin in four. Against parallel spins, the lowest of the simplest lies at +87 meV per Cr with the full k-points. The list leaves out further states, from +197 up.", "It isn't a half-metal: the minority spin has a gap of 0.93 eV, but the Fermi level lies 0.11 eV above it."]}}